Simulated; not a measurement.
{"series": "cyclo[CCCHCHCHCH]* → CCHCHCHCHC*, on the clean faces of conductors", "what_changes": "the face", "about": "These values are gathered from the members' own records, and the series may have further members that aren't given here. A pair of members is compared in the methods that have both. The methods disagree on it if two put it in opposite orders, each by more than any stated margin, and it's otherwise too close to tell if one is within that margin. Signs are counted likewise. A percentage is null where the mean size is within the margin. Agreement between methods doesn't show that they're right.", "quantities": [{"quantity": "the reaction's energy, in eV", "methods_and_checks": ["Plane-wave PAW DFT. rev-vdW-DF2 made the structures and vibrations, from starts that learned potentials proposed, and r²SCAN+rVV10, optB88-vdW and RPBE are single points on those structures. optB88-vdW is close kin to rev-vdW-DF2, so their agreement shows little, and RPBE has no dispersion, so it binds large fragments too weakly. A star marks what is adsorbed. Each fragment is alone in its cell on a clean face, where a film that grows is crowded and rough. Energies are electronic, with no zero-point energy unless they say so. Against 9 binding energies of H, O and small molecules on Ru, Rh and Ir, derived from measurements, the mean absolute error was 0.33 eV (29% of the mean size) in rev-vdW-DF2, 0.49 (43%) in r²SCAN+rVV10, 0.33 (29%) in optB88-vdW and 0.29 (25%) in RPBE. In rev-vdW-DF2, all of them were too strong. RPBE's error is mostly that of NH₃ and two alkanes, which it binds too weakly or not at all. In rev-vdW-DF2, 7 differences between them of over 0.2 eV (0.61 on average) were 25% off, and 100% had the right sign. So rev-vdW-DF2 missed our pass mark (0.2 eV and 25%, with differences under 50% off and 85% right in sign). Trends between faces are barely tested. No measured case had a halogen, a precursor or a large ligand, or was on Mo or a compound."], "members": [{"member": "C54-TiSi₂(111)", "rev-vdW-DF2": 0.92, "r²SCAN+rVV10": 0.99, "optB88-vdW": 0.99, "RPBE": 1.25}, {"member": "C54-TiSi₂(131)", "rev-vdW-DF2": 0.55, "r²SCAN+rVV10": 0.57, "optB88-vdW": 0.59, "RPBE": 0.65}, {"member": "CsCl-type RuSi(110)", "rev-vdW-DF2": 0.52, "r²SCAN+rVV10": 0.49, "optB88-vdW": 0.64, "RPBE": 1.04}, {"member": "Ir(100)", "rev-vdW-DF2": 0.3, "r²SCAN+rVV10": 0.23, "optB88-vdW": 0.55, "RPBE": 0.51}, {"member": "Ir(111)", "rev-vdW-DF2": -0.6, "r²SCAN+rVV10": -0.85, "optB88-vdW": -0.36, "RPBE": -0.09}, {"member": "Mo(110)", "rev-vdW-DF2": -0.53, "r²SCAN+rVV10": -0.64, "optB88-vdW": -0.37, "RPBE": -0.07}, {"member": "Mo₃Si(110)", "rev-vdW-DF2": 0.32, "r²SCAN+rVV10": 0.36, "optB88-vdW": 0.56, "RPBE": 0.91}, {"member": "Mo₅Si₃(110)", "rev-vdW-DF2": 0.61, "r²SCAN+rVV10": 0.55, "optB88-vdW": 0.67, "RPBE": 0.95}, {"member": "Pt(111)", "rev-vdW-DF2": -0.12, "r²SCAN+rVV10": -0.22, "optB88-vdW": -0.06, "RPBE": -0.07}, {"member": "Rh(111)", "rev-vdW-DF2": -0.56, "r²SCAN+rVV10": -0.77, "optB88-vdW": -0.36, "RPBE": -0.05}, {"member": "Ru(0001)", "rev-vdW-DF2": -0.94, "r²SCAN+rVV10": -1.18, "optB88-vdW": -0.72, "RPBE": -0.4}, {"member": "Ru(10-11)", "rev-vdW-DF2": -0.62, "r²SCAN+rVV10": -0.77, "optB88-vdW": -0.43, "RPBE": -0.54}, {"member": "Ru(10-15)", "rev-vdW-DF2": -0.65, "r²SCAN+rVV10": -0.74, "optB88-vdW": -0.6, "RPBE": -0.6}, {"member": "TiSi(210)", "rev-vdW-DF2": -0.08, "r²SCAN+rVV10": -0.1, "optB88-vdW": -0.04, "RPBE": 0.34}, {"member": "tetragonal MoSi₂(110)", "rev-vdW-DF2": -0.11, "r²SCAN+rVV10": -0.27, "optB88-vdW": -0.01, "RPBE": 0.37}], "agreement": {"margin": 0.05, "all methods but RPBE": {"on_each_member's_sign": {"agree": 13, "disagree": 0, "too_close_to_tell": 2}, "on_each_pair's_order": {"agree": 88, "disagree": 2, "too_close_to_tell": 15}}, "all methods": {"on_each_member's_sign": {"agree": 12, "disagree": 2, "too_close_to_tell": 1}, "on_each_pair's_order": {"agree": 82, "disagree": 7, "too_close_to_tell": 16}}, "r²SCAN+rVV10 against rev-vdW-DF2": {"on_each_member's_sign": {"agree": 15, "disagree": 0}, "on_each_pair's_order": {"agree": 92, "disagree": 0, "too_close_to_tell": 13}, "mean_difference": -0.0907, "mean_absolute_difference_as_percent_of_the_mean_size": 21.8, "mean_absolute_difference_in_changes_between_members_as_percent_of_their_mean_size": 17.4}, "optB88-vdW against rev-vdW-DF2": {"on_each_member's_sign": {"agree": 13, "disagree": 0, "too_close_to_tell": 2}, "on_each_pair's_order": {"agree": 91, "disagree": 0, "too_close_to_tell": 14}, "mean_difference": 0.136, "mean_absolute_difference_as_percent_of_the_mean_size": 27.5, "mean_absolute_difference_in_changes_between_members_as_percent_of_their_mean_size": 14.1}, "RPBE against rev-vdW-DF2": {"on_each_member's_sign": {"agree": 12, "disagree": 2, "too_close_to_tell": 1}, "on_each_pair's_order": {"agree": 86, "disagree": 4, "too_close_to_tell": 15}, "mean_difference": 0.346, "mean_absolute_difference_as_percent_of_the_mean_size": 69.9, "mean_absolute_difference_in_changes_between_members_as_percent_of_their_mean_size": 33.7}}}, {"quantity": "the barrier, as the rise from the reactants to the highest of them, the top and the products, in eV", "methods_and_checks": ["Plane-wave PAW DFT. rev-vdW-DF2 made the structures and vibrations, from starts that learned potentials proposed, and r²SCAN+rVV10, optB88-vdW and RPBE are single points on those structures. optB88-vdW is close kin to rev-vdW-DF2, so their agreement shows little, and RPBE has no dispersion, so it binds large fragments too weakly. A star marks what is adsorbed. Each fragment is alone in its cell on a clean face, where a film that grows is crowded and rough. Energies are electronic, with no zero-point energy unless they say so. Against 15 barriers of small molecules on Ru, Rh, Ir and NiAl, derived from measurements (three are those of functionals that match molecular beams, one of them RPBE), the mean absolute error was 0.41 eV (46% of the mean size) in rev-vdW-DF2, 0.50 (55%) in r²SCAN+rVV10, 0.35 (39%) in optB88-vdW and 0.16 (18%) in RPBE. On average rev-vdW-DF2 put the 7 from the gas 0.56 eV (77%) too low, the 5 splittings on the surface 0.29 eV (31%) too low and the 3 recombinations 0.28 eV (22%) too high. In rev-vdW-DF2, 29 differences between them of over 0.2 eV (0.87 on average) were 58% off, and 86% had the right sign. So rev-vdW-DF2 missed our pass mark (0.2 eV and 25%, with differences under 50% off and 85% right in sign). RPBE met it. Trends between faces are barely tested. No measured case had a halogen, a precursor or a large ligand, or was on Mo or a silicide."], "members": [{"member": "C54-TiSi₂(111)", "note": "The top moves an atom of the slab by 1.03 Å, so it doesn't simply lie on the face as that was cut. ", "rev-vdW-DF2": 2.06, "r²SCAN+rVV10": 2.26, "optB88-vdW": 2.16, "RPBE": 2.38}, {"member": "C54-TiSi₂(131)", "rev-vdW-DF2": 1.61, "r²SCAN+rVV10": 1.74, "optB88-vdW": 1.61, "RPBE": 1.43}, {"member": "CsCl-type RuSi(110)", "rev-vdW-DF2": 1.14, "r²SCAN+rVV10": 1.11, "optB88-vdW": 1.2, "RPBE": 1.47}, {"member": "Ir(100)", "rev-vdW-DF2": 1.7, "r²SCAN+rVV10": 1.63, "optB88-vdW": 1.75, "RPBE": 1.83}, {"member": "Ir(111)", "rev-vdW-DF2": 1.0, "r²SCAN+rVV10": 1.04, "optB88-vdW": 1.08, "RPBE": 1.03}, {"member": "Mo(110)", "rev-vdW-DF2": 0.82, "r²SCAN+rVV10": 0.83, "optB88-vdW": 0.97, "RPBE": 1.25}, {"member": "Mo₃Si(110)", "rev-vdW-DF2": 1.45, "r²SCAN+rVV10": 1.59, "optB88-vdW": 1.52, "RPBE": 1.54}, {"member": "Mo₅Si₃(110)", "rev-vdW-DF2": 1.52, "r²SCAN+rVV10": 1.71, "optB88-vdW": 1.61, "RPBE": 1.77}, {"member": "Pt(111)", "rev-vdW-DF2": 1.32, "r²SCAN+rVV10": 1.31, "optB88-vdW": 1.41, "RPBE": 1.39}, {"member": "Rh(111)", "rev-vdW-DF2": 0.77, "r²SCAN+rVV10": 0.78, "optB88-vdW": 0.84, "RPBE": 0.8}, {"member": "Ru(0001)", "rev-vdW-DF2": 0.79, "r²SCAN+rVV10": 0.81, "optB88-vdW": 0.84, "RPBE": 0.83}, {"member": "Ru(10-11)", "rev-vdW-DF2": 1.28, "r²SCAN+rVV10": 1.32, "optB88-vdW": 1.34, "RPBE": 1.31}, {"member": "Ru(10-15)", "rev-vdW-DF2": 0.61, "r²SCAN+rVV10": 0.55, "optB88-vdW": 0.65, "RPBE": 0.67}, {"member": "TiSi(210)", "rev-vdW-DF2": 1.04, "r²SCAN+rVV10": 1.18, "optB88-vdW": 1.09, "RPBE": 1.28}, {"member": "tetragonal MoSi₂(110)", "rev-vdW-DF2": 2.02, "r²SCAN+rVV10": 2.21, "optB88-vdW": 2.06, "RPBE": 2.21}], "agreement": {"margin": 0.05, "all methods but RPBE": {"on_each_member's_sign": {"agree": 15, "disagree": 0}, "on_each_pair's_order": {"agree": 94, "disagree": 3, "too_close_to_tell": 8}}, "all methods": {"on_each_member's_sign": {"agree": 15, "disagree": 0}, "on_each_pair's_order": {"agree": 86, "disagree": 8, "too_close_to_tell": 11}}, "r²SCAN+rVV10 against rev-vdW-DF2": {"on_each_member's_sign": {"agree": 15, "disagree": 0}, "on_each_pair's_order": {"agree": 94, "disagree": 3, "too_close_to_tell": 8}, "mean_difference": 0.0627, "mean_absolute_difference_as_percent_of_the_mean_size": 6.7, "mean_absolute_difference_in_changes_between_members_as_percent_of_their_mean_size": 20.6}, "optB88-vdW against rev-vdW-DF2": {"on_each_member's_sign": {"agree": 15, "disagree": 0}, "on_each_pair's_order": {"agree": 98, "disagree": 0, "too_close_to_tell": 7}, "mean_difference": 0.0667, "mean_absolute_difference_as_percent_of_the_mean_size": 5.2, "mean_absolute_difference_in_changes_between_members_as_percent_of_their_mean_size": 7.0}, "RPBE against rev-vdW-DF2": {"on_each_member's_sign": {"agree": 15, "disagree": 0}, "on_each_pair's_order": {"agree": 90, "disagree": 5, "too_close_to_tell": 10}, "mean_difference": 0.137, "mean_absolute_difference_as_percent_of_the_mean_size": 12.7, "mean_absolute_difference_in_changes_between_members_as_percent_of_their_mean_size": 33.4}}}]}